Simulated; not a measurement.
{"formula": "NiGaCr4Se8", "space_group": "F-43m", "property": "surface energy and band edges", "of": {"face": "(1 0 0)", "terminations": ["half a plane of Ni, with Cr2Se4 at 1.27 Å beneath it as cut", "half a plane of Ni, with Cr2Se4 at 1.27 Å beneath it as cut"]}, "method": {"name": "r²SCAN on a slab, with HSE06 for the band edges that are marked so", "program": "dft", "known_error": "Magnets with a gap are untested, and on ten faces of other crystals ionisation energies were on average 0.8 eV too low in r²SCAN and 0.4 eV off in HSE06, and up to 1.7 and 1.1 too low."}, "notes": ["The band edges given are the crystal's own.", "The surface stress is rough: in our test on one face of a metal, it went from 0.8 to 1.9 N/m with the mesh and the thickness.", "The moments are sizes, for each element's outermost atoms, however deep those lie. Each is within a sphere whose radius is about 0.4 of its atom's shortest bond, so a change in that bond at the face changes the value by that alone.", "The cut leaves half of one plane on each side, and a face that ends in a whole plane can have very different values.", "The cut breaks 7.2 Cr–Se (2.55 Å) and 3.6 Ni–Se (2.36 Å) bonds per nm², for the two new faces together.", "The slab's two sides end in the same planes, but their atoms may lie differently, so its energy and stress are their means, and any pair of numbers has one for each.", "The slab's atoms weren't shaken in DFT, so any distortion that orders the orbitals at the face may have been missed. In our tests with a U on six faces whose ions have a choice of orbitals, shaking lowered two surface energies, by 12 and 23%.", "The slab is bare and stoichiometric. A learned potential (PET-OMat) chose its cut and starting positions, from which r²SCAN relaxed it, with its middle held. A reconstruction may have been missed.", "The remaining notes are on the crystal's structure and ground state.", "r²SCAN's large moments can open a gap in a chalcogenide or pnictide of Fe, Co or Ni that is really a metal, as FeSe is, though a real gap may also be over twice as wide.", "r²SCAN can choose the wrong magnetic order, or give one to a crystal that really has none."], "caution": "Some of these results are doubtful; see the notes after them.", "structure": {"cell": {"a": 10.452}, "sites": [["Ni", "4a", 0, 0, 0], ["Ga", "4c", 0.25, 0.25, 0.25], ["Cr", "16e", 0.6301, 0.6301, 0.6301], ["Se", "16e", 0.3843, 0.3843, 0.3843], ["Se", "16e", 0.8699, 0.8699, 0.8699]], "relaxed_in": "r²SCAN", "starting_structure": "a guess, made by putting other elements into another crystal's structure, and relaxing or resizing it with learned potentials", "slab": {"atoms": 112, "thickness_A": 20.5, "surface_cell": {"a": 7.45, "b": 14.91, "gamma": 90.0}}}, "values": {"mean_surface_energy_J_per_m2": 0.51, "ionisation_energy_eV": [5.32, 5.37], "electron_affinity_eV": [4.97, 5.03], "ionisation_energy_hse06_eV": [5.67, 5.69], "electron_affinity_hse06_eV": [4.83, 4.84], "work_function_eV": [5.06, 5.12], "mean_tensile_surface_stress_averaged_over_directions_N_per_m": 0.6, "outer_atoms_move_out_from_slab_middle_A": [{"Ni": -2.17}, {"Ni": -2.06}], "moment_within_spheres_of_topmost_atoms_μB": [{"Ni": 0.58, "Cr": 2.86}, {"Ni": 0.91, "Cr": 2.85}], "their_moment_within_spheres_in_the_crystal_μB": [{"Ni": 0.94, "Cr": 2.89}, {"Ni": 0.94, "Cr": 2.89}]}, "ground_state": {"method": "r²SCAN", "program": "dft", "energy_above_hull_meV_per_atom": 1, "magnetic_order": "antiferromagnetic"}, "notes_on_the_results": {"notes": ["Those differ slightly, which adds to the error of any difference between the runs, and can by itself fail a check.", "Relaxing forms new Ni–Se bonds of 2.42 Å in place of severed ones.", "It moves Ni atoms by up to 2.2 Å, so the values are of a face that has rearranged, and may no longer end as it was cut.", "The slab was started in the crystal's magnetic order, and no other was tried, but the spins of some Ni atoms near a face turned over.", "The slab has no gap. That may be because its faces have states of their own or charge passes between them, but also because its d or f electrons have filled other orbitals than in the crystal, so all its values are doubtful.", "HSE06 was run on a mesh that is coarse for a slab with no gap, so its band edges are less sure.", "The surface stress isn't converged with thickness: a thinner slab gives 0.8 N/m.", "Another cut of this face gives 0.56 J/m², as the mean of its two sides.", "The remaining notes are on the crystal's structure and ground state.", "In its magnetic order, a distortion strains the crystal by up to 1.8% and shifts atoms by up to 0.07 Å, which is averaged out in the structure that is given."]}, "run_times": {"this_property": ["The learned potential PET-OMat, first guess at the structure, which DFT may not use (28 atoms): 8 s on 4 vCPUs (Intel Xeon).", "The learned potential PET-OMat, screening and relaxations of candidate slabs, 5 runs: from 9 s (at most 96 atoms) to 3.4 min (at most 96 atoms, 5 faces) on 16 vCPUs, summing to 10 min.", "r²SCAN single point, 28 runs (spin-polarised): from 39 s (28 atoms, 4×4×4 k-mesh) to 20 min (168 atoms, 6 k-points, cell with vacuum) on 16 vCPUs, summing to 2.6 h.", "r²SCAN single point (28 atoms, 9 k-points, spin-polarised, cell with vacuum): 3.8 min on 4 vCPUs (Intel Xeon).", "r²SCAN single point (168 atoms, 20 k-points, spin-polarised, cell with vacuum): 44 min on 32 vCPUs (Intel Xeon).", "r²SCAN relaxation in a fixed cell, 12 runs (spin-polarised, cell with vacuum): from 31 s (28 atoms, 9 k-points, 6 steps) to 21 min (84 atoms, 15 k-points, 6 steps) on 16 vCPUs, summing to 94 min.", "r²SCAN relaxation in a fixed cell, 2 runs (168 atoms, spin-polarised, cell with vacuum): 22 min (4 k-points, 12 steps) and 28 min (9 k-points, 6 steps) on 32 vCPUs (Intel Xeon).", "HSE06 single point with band energies, 2 runs (28 atoms, 18 k-points, bands at 4 k-points, spin-polarised): 1.8 to 2.3 min each on 32 vCPUs (Intel Xeon).", "PBEsol+U single point, 6 runs (28 atoms, 4 k-points, spin-polarised): 11 to 19 s each on 4 vCPUs (AMD EPYC), summing to 99 s.", "PBEsol+U search for the lowest filling of the orbitals (28 atoms, 4 k-points, spin-polarised, light settings): 80 s on 16 vCPUs (AMD EPYC).", "r²SCAN single point with band energies (28 atoms, 18 k-points, bands at 1 k-point, spin-polarised): 2.7 min on 4 vCPUs (Intel Xeon).", "r²SCAN single point with band energies, 2 runs (spin-polarised): 20 s (28 atoms, 32 k-points, bands at 1 k-point) and 18 min (84 atoms, 40 k-points, bands at 14 k-points, cell with vacuum) on 16 vCPUs (Intel Xeon).", "HSE06 single point, 3 runs (spin-polarised, cell with vacuum): from 3.4 min (28 atoms, 9 k-points) to 51 min (56 atoms, 6 k-points) on 16 vCPUs, summing to 86 min.", "HSE06 single point (56 atoms, 6 k-points, spin-polarised, cell with vacuum): 24 min on 32 vCPUs (Intel Xeon).", "r²SCAN relaxation in a fixed cell (56 atoms, 6 k-points, spin-polarised, cell with vacuum, 7 steps): 94 min on 16 vCPUs (Intel Xeon).", "r²SCAN single point, out of memory (168 atoms, 20 k-points, spin-polarised, cell with vacuum): 45 s on 16 vCPUs (Intel Xeon).", "Together these used 189 vCPU-hours.", "These runs were for 5 cuts of its faces together."]}}